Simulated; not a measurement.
{"formula": "Hf2ZnGe4", "space_group": "Cmcm", "property": "electric field gradients and quadrupole couplings", "method": {"name": "r²SCAN", "program": "dft", "known_error": "In our tests on 74 crystals, 83 quadrupole couplings of various elements lay typically 10% from the measured ones, and within 25% four times in five, though small ones can be far off."}, "notes": ["The gradients are for atoms at rest. Vzz is the tensor's principal value of largest size. A coupling is the size of eQVzz/h, for the isotope's tabulated quadrupole moment Q (Stone, IAEA, INDC(NDS)-0833, 2021). A site's number counts its element's sites in the structure's order.", "Spin–orbit coupling is left out, which can move the gradients at and beside Hf. In our tests it moved some heavy elements' by next to nothing, and Bi's in Bi₂Se₃ by over half."], "caution": "Some of these results are doubtful; see the notes after them.", "values": {"sites": {"Hf1": {"Vzz_1e21_V_per_m2": -2.45, "asymmetry": 0.15, "isotope": "177Hf", "quadrupole_coupling_size_MHz": 200, "highest_NQR_line_MHz": 42.7}, "Hf2": {"Vzz_1e21_V_per_m2": 3.54, "asymmetry": 0.12, "isotope": "177Hf", "quadrupole_coupling_size_MHz": 289, "highest_NQR_line_MHz": 61.8}, "Zn": {"Vzz_1e21_V_per_m2": 0.08, "asymmetry": 0.08, "Vzz_axis": "along a", "isotope": "67Zn", "quadrupole_coupling_size_MHz": 0.221, "highest_NQR_line_MHz": 0.066}, "Ge1": {"Vzz_1e21_V_per_m2": 14.8, "asymmetry": 0.01, "isotope": "73Ge", "quadrupole_coupling_size_MHz": 70.2, "highest_NQR_line_MHz": 11.7}, "Ge2": {"Vzz_1e21_V_per_m2": 14.2, "asymmetry": 0.47, "isotope": "73Ge", "quadrupole_coupling_size_MHz": 67.3, "highest_NQR_line_MHz": 11.0}, "Ge3": {"Vzz_1e21_V_per_m2": -12.3, "asymmetry": 0.01, "isotope": "73Ge", "quadrupole_coupling_size_MHz": 58.4, "highest_NQR_line_MHz": 9.73}, "Ge4": {"Vzz_1e21_V_per_m2": -12.6, "asymmetry": 0.01, "isotope": "73Ge", "quadrupole_coupling_size_MHz": 59.6, "highest_NQR_line_MHz": 9.94}}}, "structure": {"cell": {"a": 3.791, "b": 33.851, "c": 3.767}, "sites": [["Hf", "4c", 0, 0.0471, 0.25], ["Hf", "4c", 0, 0.3258, 0.25], ["Zn", "4c", 0, 0.7499, 0.25], ["Ge", "4c", 0, 0.1964, 0.25], ["Ge", "4c", 0, 0.4737, 0.25], ["Ge", "4c", 0, 0.6107, 0.25], ["Ge", "4c", 0, 0.8891, 0.25]], "relaxed_in": "r²SCAN", "starting_structure": "a guess, made by putting other elements into another crystal's structure, and relaxing or resizing it with learned potentials"}, "ground_state": {"method": "r²SCAN", "program": "dft", "energy_above_hull_meV_per_atom": 4, "magnetic_order": "none"}, "notes_on_the_results": {"notes": ["At Zn, a coarser mesh of k-points changes the gradient by 44%.", "At Hf1, Hf2, Ge1, Ge2, Ge3 and Ge4, a coarser mesh of k-points may change the gradient by up to a quarter, or by 0.04 × 10²¹ V/m² where it is small."]}, "run_times": {"this_property": ["r²SCAN single point with electric field gradients, 2 runs (14 atoms): 22 s (360 k-points) and 35 s (784 k-points) on 16 vCPUs (AMD EPYC)."]}}